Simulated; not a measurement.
{"title": "Ligand exchange on a hydrogen-ended face, on Si(100)-(2×1), with one H on each dimer atom: Ga(NMe₂)₃ monomer binds at Si–H and loses NMe₂ as HNMe₂", "sort": "ligand exchange on a hydrogen-ended face", "process": "Steps of this sort occur in a precursor's half-cycle of atomic layer deposition. These molecules and this surface are one of many combinations that were calculated for comparison, and need not be a working process.", "equation": "Si–H* + Ga(NMe₂)₃ → Si–Ga(NMe₂)₂* + HNMe₂", "notation": "A star marks what is bound to the surface. NMe₂ is dimethylamido. Ga(NMe₂)₃ arrives as a monomer. Such compounds can form dimers or chains, and the energies leave out what it takes to part those.", "surface": "Si(100)-(2×1), with one H on each dimer atom", "molecules": ["Ga(NMe₂)₃, tris(dimethylamido)gallium", "HNMe₂, dimethylamine"], "series": [{"series": "on several surfaces: Ga(NMe₂)₃ monomer binds at X–H and loses NMe₂ as HNMe₂", "what_changes": "the surface", "here": "Si(100)-(2×1), with one H on each dimer atom"}, {"series": "on Si(100)-(2×1), with one H on each dimer atom: M(NMe₂)₃ binds at Si–H and loses NMe₂ as HNMe₂", "what_changes": "the central atom M", "here": "Ga (monomer)"}, {"series": "on Si(100)-(2×1), with one H on each dimer atom: GaL₃ binds at Si–H and loses L as HL", "what_changes": "the ligand L", "here": "NMe₂ (monomer)"}], "method": {"slab": "The slab was cut from the bulk crystal, with 7 atomic layers and an H-capped back. The lowest 2 layers and their H are held. The cell has r²SCAN+rVV10's own lattice constants. This is the flat monohydride, whereas a wafer that was last cleaned in HF is rougher and richer in H. For this record DFT relaxed all but the 32 held atoms of the slab's 80 (Si₅₆H₂₄), in a periodic cell of 10.87 by 10.87 Å at 90° (1.18 nm²) that is 30 Å high. Any DFT that went into making the slab beforehand, as for its lattice constants, was done in our DFT code, another plane-wave PAW code.", "dft": "Plane-wave PAW DFT in VASP 6.6.1, with a cutoff of 500 eV, a 2×2 mesh of k-points shifted from Γ by 0.5 and 0.5 of a step, Gaussian smearing of 0.01 eV and a dipole correction. Each gas is one molecule in a box, at the same cutoff. The PAW datasets are VASP's C_GW_new, Ga_d, H_GW, N_GW_new and Si, whose projectors are applied in real space on slabs. Structures were converged on r²SCAN+rVV10's own forces, to 0.03 eV/Å unless a doubt says otherwise, by our optimiser, in which a learned potential only chooses the next point. Each energy is then a single point from a fresh start, with its total moment held at a whole number. Where a closed shell on a slab had orbitals that polarise easily, or a narrow gap, a start with opposed moments was tried too, and a triplet if that won, if the gap was narrow or, in r²SCAN+rVV10, if one atom had filled and empty levels close together. A molecule with a small gap was tried at other total moments. Other methods began from r²SCAN+rVV10's moments, and on a slab kept an open shell's total. The lowest state is given, and that search can miss a lower one. The values in HSE06-D3(BJ), rev-vdW-DF2 and RPBE are such single points on r²SCAN+rVV10's structures, and not those methods' own minima or saddles. RPBE has no dispersion term, so can put a state that dispersion binds, as it does a large adsorbed molecule, far too high. Short launches in RPBE start each run, seed its spins, and print the charges of r²SCAN+rVV10's orbitals, which they then hold still. Their energies and forces, of which VASP can warn, aren't used.", "search": "Paths were searched with the potential PET-MAD (PET-MAD-S 1.6, learned from r²SCAN without spin), with D3(BJ) added. From 2 choices of reacting atoms it relaxed 224 poses with the bonds half made, tried to climb from 32 of them to saddles, and drove the bonds from 20 other starts, and found 20 paths, repeats included. A second learned potential made 144 further searches for saddles and relaxed 200 poses of the adsorbed gas. 3 of the lowest paths were then tried in DFT. The record gives one that runs downhill from the gas if there is one, and otherwise the lowest, preferring those without side reactions. Each saddle has a negative curvature in DFT, and was followed down on both sides. A lower path, or another reaction altogether, may exist. Any barrier between the gas and the path's start wasn't searched for in DFT.", "clusters": "A value “on a cluster” is the slab's in HSE06-D3(BJ), plus the named method's less HSE06-D3(BJ)'s on C6H28GaN3Si4, which is cut from each structure around the reacting atoms, with H on its 8 cut bonds. A gas is its own cluster. Those runs are PySCF's, all-electron and scalar-relativistic (X2C), with density fitting and no counterpoise correction. The functionals are in x2c-TZVPPall with added diffuse functions, and the VV10 and rVV10 terms are evaluated on densities that were converged without them. Whatever the cluster leaves out, such as most of a molecule's binding by dispersion, stays the hybrid's. As a test of the cut, the change from r²SCAN+rVV10 to HSE06-D3(BJ) in the barrier differs by 0.02 eV between cluster and slab, or 3% of that value. In six other cases, ωB97M-V's values on a cluster lay a mean 0.07 eV (6%) from its values on the whole slab in our DFT code, mostly binding more, and 0.19 eV (25%) for one adsorption.", "zero_point_terms": "They are harmonic, from the vibrations of 18 atoms at and around the reacting bonds, with all the others held. Each is for r²SCAN+rVV10's own states, and needn't suit a method whose value is between others. None is given for a value whose free molecule isn't wholly among those atoms. DFT's are from central differences of 0.03 Å, which soften the turning of an X–H, so that a free H₂'s or HF's reads up to about 200i cm⁻¹. "}, "known_errors": ["This sort of step hasn't been checked against measurements. Where 17 of our saddles' energies from the gas were set against experiments, mostly for small molecules on silicon and metals, r²SCAN+rVV10 was off by 0.38 eV on average (70% of their mean size), and too low in 16. On the same structures the error was 0.30 eV (55%) in rev-vdW-DF2, 0.28 eV (51%) in RPBE. These checks, and any counts of repeated searches, are from calculations in our DFT code, another code. On our DFT code's structures for 81 cases, VASP's barriers and energies differed from that code's by a mean 0.016 eV in r²SCAN+rVV10 (1.4% of their mean size), by 0.009 eV or less in HSE06-D3(BJ) and RPBE (under 1%), and by 0.031 eV in rev-vdW-DF2 (3%). In the 38 quickest of 64 cases that were repeated whole, r²SCAN+rVV10's values differed by a median 0.013 eV (1%). But three of those searches ended with another path or site, and had values up to fourfold, or 1.5 eV, apart.", "In 97 random steps of this kind, searched with one potential, a second search with twice the tries found a path more than 0.1 eV lower, or one with no barrier, in 16, where barriers averaged 0.9 eV. Three slower ones hadn't ended, and neither search can find a mechanism that wasn't among its routes.", "In our DFT code, a finer k-mesh moved barriers and reaction energies by under 0.01 eV on average (under 1%), and by 0.17 eV at most.", "Energies are electronic ones, extrapolated to no smearing, with no zero-point, thermal or entropy terms and no spin–orbit coupling. They hold for this slab and coverage, and the slab's size wasn't varied for this case."], "reacting_bonds": {"site_and_mechanism": "at a SiH bonded to three Si, with that group's own hydrogen", "bonds_to_form": ["H79–N92", "Ga81–Si55"], "bonds_to_break": ["Si55–H79"], "bonds_free_to_break_or_stay": ["Ga81–N92"]}, "outcome": "One saddle was found on the path. The path's largest rise is from the path's end to the products apart.", "values": [{"quantity": "barrier", "definition": "The energy of the saddle less that of the path's start.", "eV": {"r²SCAN+rVV10": 0.67, "HSE06-D3(BJ)": 0.63, "rev-vdW-DF2": 0.6, "RPBE": 0.53, "ωB97M-V on a cluster": 0.86}, "agreement": "The slab's 3 methods with dispersion span 0.07 eV, or 10% of r²SCAN+rVV10's value.", "zero_point_term_to_add_eV": {"r²SCAN+rVV10": -0.03}}, {"quantity": "saddle's energy from the gas", "definition": "The energy of the saddle less that of the reactants apart. It's negative where the saddle lies below the gas's level.", "eV": {"r²SCAN+rVV10": -0.02, "HSE06-D3(BJ)": -0.14, "rev-vdW-DF2": -0.08, "RPBE": 1.03, "ωB97M-V on a cluster": 0.12}, "agreement": "The slab's 3 methods with dispersion agree on the sign, and span 0.12 eV."}, {"quantity": "reverse barrier", "definition": "The energy of the saddle less that of the path's end.", "eV": {"r²SCAN+rVV10": 1.7, "HSE06-D3(BJ)": 1.7, "rev-vdW-DF2": 1.54, "RPBE": 1.21, "ωB97M-V on a cluster": 1.86}, "agreement": "The slab's 3 methods with dispersion span 0.16 eV, or 9% of r²SCAN+rVV10's value.", "zero_point_term_to_add_eV": {"r²SCAN+rVV10": -0.2}}, {"quantity": "largest rise", "definition": "Each method's own largest rise from one state to a later one, between the reactants and the products, among the states that it calculated. In r²SCAN+rVV10 it's from the path's end to the products apart.", "eV": {"r²SCAN+rVV10": 0.97, "HSE06-D3(BJ)": 0.94, "rev-vdW-DF2": 0.87, "RPBE": 1.03, "ωB97M-V on a cluster": 0.99}, "agreement": "The slab's 3 methods with dispersion span 0.10 eV, or 10% of r²SCAN+rVV10's value.", "zero_point_term_to_add_eV": {"r²SCAN+rVV10": -0.09}}, {"quantity": "adsorption energy", "definition": "The energy of the path's start less that of the reactants apart. It's negative where the gas binds, before it reacts. Only places near the reacting sites were searched.", "eV": {"r²SCAN+rVV10": -0.68, "HSE06-D3(BJ)": -0.77, "rev-vdW-DF2": -0.68, "RPBE": 0.51, "ωB97M-V on a cluster": -0.73}, "agreement": "The slab's 3 methods with dispersion agree on the sign, and span 0.09 eV, or 13% of r²SCAN+rVV10's value. RPBE, without dispersion, has the opposite sign to r²SCAN+rVV10."}, {"quantity": "reaction energy", "definition": "The energy of the products apart less that of the reactants apart. It's negative where the step releases energy. The surface after was relaxed from this path's end, and may not be in its lowest form.", "eV": {"r²SCAN+rVV10": -0.74, "HSE06-D3(BJ)": -0.9, "rev-vdW-DF2": -0.75, "RPBE": -0.2, "ωB97M-V on a cluster": -0.74}, "agreement": "The slab's 3 methods with dispersion agree on the sign, and span 0.16 eV, or 22% of r²SCAN+rVV10's value. RPBE, without dispersion, has the same sign as r²SCAN+rVV10."}, {"quantity": "reaction energy before anything leaves", "definition": "The energy of the path's end less that of the reactants apart.", "eV": {"r²SCAN+rVV10": -1.72, "HSE06-D3(BJ)": -1.84, "rev-vdW-DF2": -1.62, "RPBE": -0.17, "ωB97M-V on a cluster": -1.73}, "agreement": "The slab's 3 methods with dispersion agree on the sign, and span 0.22 eV, or 13% of r²SCAN+rVV10's value. RPBE, without dispersion, has the same sign as r²SCAN+rVV10."}, {"quantity": "desorption energy of what leaves", "definition": "The energy of the products apart less that of the path's end. It includes the surface's relaxation afterwards, and no barrier to it was searched for.", "eV": {"r²SCAN+rVV10": 0.97, "HSE06-D3(BJ)": 0.94, "rev-vdW-DF2": 0.87, "RPBE": -0.03, "ωB97M-V on a cluster": 0.99}, "agreement": "The slab's 3 methods with dispersion agree on the sign, and span 0.10 eV, or 10% of r²SCAN+rVV10's value.", "zero_point_term_to_add_eV": {"r²SCAN+rVV10": -0.09}}], "rate_constants": {"about": "log₁₀ of rates in s⁻¹ over one saddle at one site, by harmonic transition-state theory. Each takes its method's energies, and r²SCAN+rVV10's quantum vibrations of the atoms that the zero-point terms cover, with those under 50 cm⁻¹ raised to that. The spread is that of the methods with dispersion. It isn't the whole error, since tunnelling, other paths, anharmonic motion and the other atoms' entropy are left out. None is given where a barrier is too low for the theory, or from a molecule that the method binds by under 3kT. They haven't been checked against measurements, and aren't rates of growth or etching.", "tables": [{"of": "From the path's start over the saddle. The molecule can desorb instead, so this doesn't rank gases by how readily they react. Another stretch of the step rises by more than this barrier, so the whole step can be slower.", "rates": [{"celsius": 100, "log10_per_second": {"r²SCAN+rVV10": 4.3, "HSE06-D3(BJ)": 4.7, "rev-vdW-DF2": 5.1, "RPBE": null, "ωB97M-V on a cluster": 1.7}, "spread_in_decades": 3.4}, {"celsius": 200, "log10_per_second": {"r²SCAN+rVV10": 6.1, "HSE06-D3(BJ)": 6.5, "rev-vdW-DF2": 6.8, "RPBE": null, "ωB97M-V on a cluster": 4.1}, "spread_in_decades": 2.7}, {"celsius": 300, "log10_per_second": {"r²SCAN+rVV10": 7.4, "HSE06-D3(BJ)": 7.7, "rev-vdW-DF2": 7.9, "RPBE": null, "ωB97M-V on a cluster": 5.7}, "spread_in_decades": 2.2}, {"celsius": 400, "log10_per_second": {"r²SCAN+rVV10": 8.2, "HSE06-D3(BJ)": 8.5, "rev-vdW-DF2": 8.7, "RPBE": null, "ωB97M-V on a cluster": 6.8}, "spread_in_decades": 1.9}]}, {"of": "Backwards from the path's end over the saddle. The molecule can desorb instead, so this doesn't rank gases by how readily they react.", "rates": [{"celsius": 100, "log10_per_second": {"r²SCAN+rVV10": -7.6, "HSE06-D3(BJ)": -7.6, "rev-vdW-DF2": -5.5, "RPBE": null, "ωB97M-V on a cluster": -9.7}, "spread_in_decades": 4.2}, {"celsius": 200, "log10_per_second": {"r²SCAN+rVV10": -3.2, "HSE06-D3(BJ)": -3.2, "rev-vdW-DF2": -1.6, "RPBE": null, "ωB97M-V on a cluster": -4.9}, "spread_in_decades": 3.3}, {"celsius": 300, "log10_per_second": {"r²SCAN+rVV10": -0.4, "HSE06-D3(BJ)": -0.4, "rev-vdW-DF2": 1.0, "RPBE": null, "ωB97M-V on a cluster": -1.7}, "spread_in_decades": 2.7}, {"celsius": 400, "log10_per_second": {"r²SCAN+rVV10": 1.7, "HSE06-D3(BJ)": 1.6, "rev-vdW-DF2": 2.8, "RPBE": null, "ωB97M-V on a cluster": 0.5}, "spread_in_decades": 2.3}]}]}, "notes": ["A separate search over sites and conformers found no product of this equation alone that lies more than 0.05 eV below this path's.", "HSE06-D3(BJ)'s exact exchange is on VASP's coarser grid (PRECFOCK = Fast). "], "states": {"about": "All of these are r²SCAN+rVV10's, unless a key names another method. An atom's number is its place in the cell, and a bonded neighbour is any atom within about 1.3 times the sum of the covalent radii, which at a saddle can be a mere contact. Energies count from the surface before the step, with any arriving gas far away. An imaginary wavenumber is from DFT's curvature along a direction that the optimiser's model gave, so its size is roughly a lower limit. Stiff vibrations are the harmonic ones above 1300 cm⁻¹, of the atoms around the reacting bonds alone. A slab's gap and edges are those of the whole thin slab at its k-points, surface states and underside included, so they aren't the material's own. Those points omit Γ, so they can overstate even the slab's gap, and serve only to compare states. Where a molecule has no bound empty level, its LUMO is a state of its box. The dipole is the whole cell's, and is positive where its positive end is on top. Bader's charges are left out where their basins were doubtful, and on a slab with covalent bonds between like atoms, where their signs can mislead. Hirshfeld's are on another scale, and are usually several times smaller. ", "in_order": [{"state": "the surface before the step", "is": "a minimum", "lengths_Å": {"Si55–H79": 1.49}, "stiff_vibrations_per_cm": [2152, 2159], "bonded_neighbours_Å": {"Si55": "H79 1.49, Si47 2.35, Si42 2.35, Si54 2.41", "H79": "Si55 1.49"}, "hirshfeld_charges_e": {"Si55": 0.07, "H79": -0.07}, "gap_eV": {"r²SCAN+rVV10": 1.69, "HSE06-D3(BJ)": 2.12}, "band_edges_from_the_vacuum_eV": {"r²SCAN+rVV10": {"highest_filled": -5.26, "lowest_empty": -3.56}, "HSE06-D3(BJ)": {"highest_filled": -5.51, "lowest_empty": -3.38}}, "dipole_e_Å": 0.04}, {"state": "the arriving gas", "is": "a molecule of GaC₆H₁₈N₃", "lengths_Å": {"Ga81–N92": 1.82}, "bonded_neighbours_Å": {"Ga81": "N83 1.82, N101 1.82, N92 1.82", "N92": "C93 1.44, C91 1.44, Ga81 1.82"}, "hirshfeld_charges_e": {"Ga81": 0.48, "N92": -0.21}, "homo_lumo_gap_eV": {"r²SCAN+rVV10": 4.27, "HSE06-D3(BJ)": 4.81}}, {"state": "the path's start", "is": "a minimum", "energy_eV": -0.68, "lengths_Å": {"H79–N92": 2.54, "Ga81–Si55": 3.88, "Si55–H79": 1.49, "Ga81–N92": 1.84}, "bonded_neighbours_Å": {"Si55": "H79 1.49, Si42 2.35, Si47 2.35, Si54 2.40", "H79": "Si55 1.49", "Ga81": "N83 1.82, N101 1.82, N92 1.84", "N92": "C93 1.44, C91 1.44, Ga81 1.84"}, "hirshfeld_charges_e": {"Si55": 0.07, "H79": -0.07, "Ga81": 0.47, "N92": -0.2}, "gap_eV": {"r²SCAN+rVV10": 1.32, "HSE06-D3(BJ)": 2.08}, "dipole_e_Å": 0.1}, {"state": "the saddle", "is": "a saddle", "energy_eV": -0.02, "lengths_Å": {"H79–N92": 1.28, "Ga81–Si55": 3.8, "Si55–H79": 1.86, "Ga81–N92": 1.91}, "angles_deg": {"Si55–H79–N92": 173, "Ga81–N92–H79": 94, "H79–Si55–Ga81": 30, "N92–Ga81–Si55": 55}, "imaginary_wavenumber_per_cm": 835, "bonded_neighbours_Å": {"Si55": "H79 1.86, Si42 2.36, Si47 2.36, Si54 2.42", "H79": "N92 1.28, Si55 1.86", "Ga81": "N83 1.80, N101 1.81, N92 1.91", "N92": "H79 1.28, C91 1.47, C93 1.47, Ga81 1.91"}, "hirshfeld_charges_e": {"Si55": -0.05, "H79": 0.0, "Ga81": 0.51, "N92": -0.11}, "gap_eV": {"r²SCAN+rVV10": 1.62, "HSE06-D3(BJ)": 2.06}, "dipole_e_Å": 0.91}, {"state": "the path's end", "is": "a minimum", "energy_eV": -1.72, "lengths_Å": {"H79–N92": 1.02, "Ga81–Si55": 2.43, "Si55–H79": 3.84, "Ga81–N92": 2.13}, "bonded_neighbours_Å": {"Si55": "Si47 2.37, Si42 2.38, Si54 2.42, Ga81 2.43", "H79": "N92 1.02", "Ga81": "N101 1.86, N83 1.87, N92 2.13, Si55 2.43", "N92": "H79 1.02, C93 1.47, C91 1.47, Ga81 2.13"}, "hirshfeld_charges_e": {"Si55": -0.03, "H79": 0.1, "Ga81": 0.34, "N92": -0.08}, "gap_eV": {"r²SCAN+rVV10": 1.24, "HSE06-D3(BJ)": 1.98}, "dipole_e_Å": 0.32}, {"state": "the surface after the step", "is": "a minimum", "lengths_Å": {"Ga81–Si55": 2.37}, "stiff_vibrations_per_cm": [2147], "bonded_neighbours_Å": {"Si55": "Si47 2.36, Si42 2.36, Si54 2.42, Ga81 2.37", "Ga81": "N101 1.83, N83 1.83, Si55 2.37"}, "hirshfeld_charges_e": {"Si55": -0.02, "Ga81": 0.34}, "gap_eV": {"r²SCAN+rVV10": 1.45, "HSE06-D3(BJ)": 2.13}, "band_edges_from_the_vacuum_eV": {"r²SCAN+rVV10": {"highest_filled": -4.76, "lowest_empty": -3.31}, "HSE06-D3(BJ)": {"highest_filled": -5.29, "lowest_empty": -3.16}}, "dipole_e_Å": 0.21}, {"state": "the leaving gas", "is": "a molecule of C₂H₇N", "lengths_Å": {"H79–N92": 1.01}, "bonded_neighbours_Å": {"H79": "N92 1.01", "N92": "H79 1.01, C93 1.45, C91 1.45"}, "hirshfeld_charges_e": {"H79": 0.1, "N92": -0.17}, "homo_lumo_gap_eV": {"r²SCAN+rVV10": 5.13, "HSE06-D3(BJ)": 5.61}}]}, "structures": {"about": "Positions in Å of the reacting groups and the atoms that hold them, with the vacuum along +z. The slab is periodic in its plane, so two bonded atoms may be printed a cell apart. The minima and saddles are r²SCAN+rVV10's.", "the path's start": "Si42 6.87 9.43 13.72; Si47 9.59 12.15 13.73; Si54 10.36 8.65 14.94; Si55 8.66 10.35 14.92; H79 8.25 10.69 16.32; Ga81 7.80 9.82 18.67; C82 10.44 10.92 18.27; N83 9.61 9.93 18.90; C84 10.36 8.94 19.64; H85 11.14 10.46 17.55; H86 9.85 11.65 17.73; H87 11.06 11.46 19.01; H88 9.69 8.23 20.14; H89 10.98 9.42 20.41; H90 11.04 8.37 18.98; C91 7.30 12.62 18.25; N92 6.76 11.28 18.29; C93 5.62 11.12 17.42; H94 6.52 13.35 18.52; H95 7.66 12.91 17.24; H96 8.12 12.73 18.95; H97 5.86 11.33 16.35; H98 5.23 10.10 17.47; H99 4.81 11.81 17.69; C100 5.54 8.28 19.51; N101 6.91 8.28 19.08; C102 7.45 6.95 18.92; H103 5.18 9.30 19.67; H104 5.42 7.74 20.46; H105 4.87 7.79 18.78; H106 8.46 6.99 18.51; H107 6.83 6.35 18.23; H108 7.49 6.41 19.88", "the saddle": "Si42 6.91 9.46 13.73; Si47 9.57 12.12 13.73; Si54 10.31 8.70 14.94; Si55 8.60 10.42 15.07; H79 7.92 10.87 16.74; Ga81 8.15 9.62 18.75; C82 10.81 10.64 18.29; N83 9.92 9.79 19.05; C84 10.62 8.90 19.95; H85 11.58 10.05 17.77; H86 10.27 11.20 17.52; H87 11.33 11.36 18.94; H88 9.92 8.30 20.54; H89 11.24 9.47 20.66; H90 11.29 8.21 19.41; C91 7.68 12.47 18.22; N92 7.33 11.09 17.85; C93 5.91 10.97 17.47; H94 7.03 12.84 19.01; H95 7.58 13.12 17.34; H96 8.72 12.51 18.56; H97 5.72 11.58 16.58; H98 5.67 9.93 17.23; H99 5.25 11.32 18.28; C100 5.75 8.22 19.55; N101 7.17 8.19 19.25; C102 7.72 6.85 19.26; H103 5.38 9.24 19.59; H104 5.56 7.76 20.53; H105 5.16 7.67 18.80; H106 8.77 6.86 18.94; H107 7.17 6.20 18.57; H108 7.66 6.40 20.26", "the path's end": "Si42 6.90 9.45 13.76; Si47 9.57 12.13 13.74; Si54 10.36 8.69 14.95; Si55 8.64 10.40 15.07; H79 6.30 12.56 17.21; Ga81 8.42 11.00 17.42; C82 8.85 13.85 17.82; N83 9.28 12.51 18.10; C84 10.48 12.45 18.90; H85 9.67 14.47 17.41; H86 8.05 13.87 17.08; H87 8.49 14.38 18.72; H88 10.81 11.42 19.03; H89 10.33 12.89 19.91; H90 11.31 13.01 18.44; C91 6.27 12.03 19.18; N92 6.44 11.71 17.75; C93 5.43 10.73 17.31; H94 6.40 11.11 19.75; H95 5.27 12.44 19.37; H96 7.03 12.74 19.48; H97 4.42 11.06 17.56; H98 5.50 10.58 16.23; H99 5.64 9.78 17.81; C100 8.81 9.65 19.97; N101 8.48 9.54 18.57; C102 8.39 8.17 18.13; H103 8.85 10.70 20.28; H104 9.78 9.19 20.21; H105 8.06 9.14 20.60; H106 8.16 8.12 17.06; H107 7.59 7.62 18.66; H108 9.33 7.61 18.29"}, "run_times": ["search for the step's paths with the learned potential PET-MAD and D3(BJ) (108 atoms): 2,120 s on 16 vCPUs (Intel Xeon).", "first guesses at the step's saddles with the learned potential PET-MAD and D3(BJ) (108 atoms): 269 s on 16 vCPUs (Intel Xeon).", "searches for saddles and their ends with a learned potential, and not DFT, 3 runs (108 atoms): 11 to 111 s each on one shared H100.", "relaxations with a learned potential, and not DFT, 2 runs (98 to 108 atoms): 22 to 57 s each on one shared H100.", "checks of the proposed structures with the learned potential PET-MAD and D3(BJ), 2 runs (108 atoms): 55 to 173 s each on 8 vCPUs (AMD EPYC).", "search for the lowest product with the learned potential PET-MAD and D3(BJ) (108 atoms): 324 s on 16 vCPUs (AMD EPYC).", "single points of a molecule or a capped cluster in HSE06-D3(BJ), ωB97M-V, r²SCAN+rVV10, in a triple-zeta basis, in PySCF, 3 runs (10 to 28 atoms): 36 to 225 s each on 8 vCPUs (AMD EPYC, Intel Xeon).", "single points of a molecule or a capped cluster in HSE06-D3(BJ), ωB97M-V, r²SCAN+rVV10, in a triple-zeta basis, in PySCF, 4 runs (32 to 42 atoms): 210 to 562 s each on 16 vCPUs (AMD EPYC, Intel Xeon)."]}